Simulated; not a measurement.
{"formula": "ErBi2O4Cl", "space_group": "P4/mmm", "property": "point defect", "of": {"defect": "N on O's site"}, "method": {"name": "HSE06 supercell at one k-point, with the atoms held where r²SCAN left them after a search in PBEsol, and corrected for its size", "program": "VASP 6.6.1, with our DFT code for the band gap and the permittivities, and pydefect 0.10.1 for the correction"}, "notes": ["Charges from +3 to −1 were calculated, in a supercell of 64 atoms whose images lie 10.9 Å apart. There, at one mean-value k-point, away from Γ, VASP relaxed 16 defect structures with PBEsol, and then, with r²SCAN, the best at each charge that the defect held. A relaxation stops, often at its first step in the second functional, once it is predicted to gain under 4 meV more in the first or 8 meV in the second, and that gain is counted. One that runs out of steps may have up to 50 meV left. The size correction (after Kumagai and Oba) uses a static permittivity of 17 to 27 by axis.", "Each charge's spin was chosen at a k-point that splits degenerate levels, and in PBEsol unless another came close there, so a higher one may be the true one. Only the nearest neighbours are listed, so longer bonds may be left out.", "In such a compound of Bi, HSE06's gap may be too wide as well as too narrow, and the levels' depths err with it.", "The remaining notes are on the crystal's structure and ground state.", "Er is calculated as trivalent, with its 4f electrons held in the core, so their moment and levels are left out. Its PAW file is pslibrary's, regenerated with an added f projector that was set by agreement with VASP.", "The gap in r²SCAN is typically 20 to 30% too narrow, by our tests.", "With spin–orbit coupling a gap in r²SCAN is usually too narrow, so it needn't be nearer the real one than the gap without.", "The ground state's values with spin–orbit coupling are our DFT code's without it, plus the changes that VASP finds in r²SCAN, since our DFT code can't add it with our PAW files that hold 4f electrons in the core."], "caution": "Some of these results are doubtful; see the notes after them.", "structure": {"cell": {"a": 3.84, "c": 8.956}, "sites": [["Er", "1a", 0, 0, 0], ["Bi", "2h", 0.5, 0.5, 0.2761], ["O", "4i", 0, 0.5, 0.1513], ["Cl", "1b", 0, 0, 0.5]], "relaxed_in": "r²SCAN", "starting_structure": "a measured one from the Crystallography Open Database"}, "values": {"host_band_gap_eV": 2.45, "stable_charges": null, "transition_levels": [{"charges": "+3/+2", "above_valence_band_eV": 0.8, "below_conduction_band_eV": 1.65}, {"charges": "+2/0", "above_valence_band_eV": null, "below_conduction_band_eV": null}, {"charges": "0/-1", "above_valence_band_eV": 1.33, "below_conduction_band_eV": 1.12}]}, "ground_state": {"method": "r²SCAN", "program": "our DFT code", "energy_above_hull_meV_per_atom": 0, "magnetic_order_without_4f_moments": "none"}, "notes_on_the_results": {"notes": ["VASP then ran HSE06 on five of the defect's structures and on the perfect cell, with the atoms held. Those are the states that were stable in r²SCAN or might become so, and the hybrid hasn't tested any other charge. The valence-band top is the perfect cell's highest level, moved by r²SCAN's step from its k-point to the true top, and the gap of 2.4 eV is HSE06's by our DFT code. These values leave out spin–orbit coupling, which narrows the ground state's gap by 0.16 eV. The 4f electrons of Er are held in the core, so any band edge, level or trapping that they would bring is left out.", "The study in r²SCAN has these doubts. The closed shell at a charge of +1 came out unstable beside a stable open one, from whose structure it wasn't started. So a lower form or spin of it may have been missed, and its energy and levels aren't settled. That charge may be the lowest in mid-gap, so the energy there isn't settled. The hybrid ran only on its structures, so a level beside a charge of +1 isn't settled here either.", "As the Fermi level rises through the gap, the defect's charge seems to go from +3 to +2, then 0, then −1. (+3/+2) lies 0.80 eV above the valence-band top and 1.65 eV below the conduction-band bottom. (+2/0) isn't settled, and came out 1.29 eV above the valence-band top and 1.15 eV below the conduction-band bottom. It takes more than one electron at once, but there the charge +1 lies 0.04 eV higher, so near that a negative U isn't shown. (0/−1) lies 1.33 eV above the valence-band top and 1.12 eV below the conduction-band bottom.", "Counting from the valence-band top, the study from r²SCAN's energies, in the same gap, has (+3/+2) at 0.82 eV; (+2/0) at 1.13 eV; (0/−1) at 1.41 eV. Not all of that study's levels are settled.", "At a charge of −1, it has 2 Bi at 2.15 Å and 2 Er at 2.31 Å, where O had 2 Bi at 2.22 Å and 2 Er at 2.35 Å. At a charge of 0, with one unpaired electron and 66% of the atoms' spin on one N, it has 2 Bi at 2.23 Å, 2 Er at 2.48 Å and 4 O at 2.70 Å, where O had 2 Bi at 2.22 Å, 2 Er at 2.35 Å and 4 O at 2.72 Å. At a charge of +2, with one unpaired electron and 59% of the atoms' spin on one N, it has 1 O at 1.36 Å and 2 Bi at 2.28 Å, where O had 2 Bi at 2.22 Å and 2 Er at 2.35 Å (of which 2 Er are now 2.65 Å away), and one O atom has moved 1.5 Å towards the defect's site. At a charge of +3, with two unpaired electrons and 80% of the atoms' spin on one N and one O, it has 1 O at 1.29 Å, where O had 2 Bi at 2.22 Å and 2 Er at 2.35 Å (of which 2 Er are now 2.64 Å away and 2 Bi are now 2.46 Å away), and one O atom has moved 1.4 Å towards the defect's site.", "At a charge of +3, HSE06 leaves a force of 1.5 eV/Å, net of any in the perfect cell, on an atom, so that state might gain up to some tenths of an eV by relaxing.", "The remaining notes are on the crystal's structure and ground state.", "The ground state's band edges weren't searched for again with spin–orbit coupling, so its gap with that may be too wide."], "on_the_method": {"known_error": "Only two deep acceptors' levels were checked, which were 0.06 and 0.13 eV deeper than measured."}}, "run_times": {"this_property": ["Our DFT code, r²SCAN single point, 2 runs (8 atoms): 7 s (72 k-points) and 8 s (294 k-points) on 4 vCPUs (AMD EPYC).", "Our DFT code, HSE06 single point with band energies (8 atoms, 72 k-points, bands at 2 k-points): 31 s on 16 vCPUs (AMD EPYC).", "Our DFT code, r²SCAN single point with band energies (8 atoms, 128 k-points, bands at 4 k-points): 10 s on 4 vCPUs (AMD EPYC).", "Our DFT code, r²SCAN DFPT Γ-point phonons, permittivity and Born charges with their ground state (8 atoms, 100 k-points, 400-point k-mesh for the field's response in a reduced basis, 1,176-point k-mesh for the sum of the electric susceptibility): 99 s on 16 vCPUs (AMD EPYC).", "pydefect, finite-size charge corrections, 21 runs: 2 to 4 s each on 4 vCPUs, summing to 55 s.", "Its runs, timed or not, include those on the perfect crystal, and the semilocal search for the defect's structures."]}}